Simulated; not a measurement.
{"material": "amorphous Y₀.₆Ga₀.₄O₁.₅ on Si", "family": "amorphous insulators on silicon, germanium and other cubic channels", "design": {"channel": "Si", "host": "Y", "guest": "Ga", "share": 0.4, "nitrogen": 0}, "what": "one periodic stack of amorphous Y₀.₆Ga₀.₄O₁.₅ and Si(001), with two interfaces", "formula": "Ga19Y29O88Si88", "method": "A stack is periodic, with two abrupt interfaces on Si(001), and has no native oxide, interlayer, hydrogen or fixed charge. The insulator has just enough extra anions to take the electrons of the faces' cut bonds. The insulator was melted and quenched between the faces by the learned potential PET-MAD, with every mass set to 25 u, under restraints that keep the channel whole, its back bonds free of anions, the anions apart and the film unpolarised. Then r²SCAN relaxed it for up to about eight steps at one k-point, with the channel's inner planes held, and lined up the two sides by the potentials at their atoms. The insulator's edges are medians over 6 cells of the glass alone, which PET-MAD quenched and r²SCAN relaxed. They are from PBE0 with 1/ε∞ of exact exchange, in one snapshot of PET-MAD's zero-point and 300 K vibrations. The channel's edges are HSE06's at r²SCAN's lattice, with the valence edge raised as spin–orbit coupling raises r²SCAN's. The code is our DFT code, but for the channel's lattice and spin–orbit shift and the glass's ε∞, which are VASP's.", "check_against_measurements": {"summary": "This method failed its check, against internal photoemission from one group on 12 channels and photoemission from seven groups on silicon. Between channels, a change in the insulator's conduction edge over the channel's valence edge was 0.68 eV off (root mean square), where 0.5 was allowed and predicting no change gives 0.70. A change of insulator was 0.69 eV off for electrons, against 0.64, and 0.87 for holes, against 0.92. Without silica, both were about twice as far off as predicting no change. Against internal photoemission, the conduction edges of insulators other than silica lay 0.5 eV too low on silicon, on average, and 0.5 eV too high on germanium. Barriers for holes were 0.7 eV too high on average, and Al₂O₃'s and HfO₂'s on silicon 0.9 to 2.3 eV too high. Nine of the alloy channels weren't compared, SiGe among them. The channel's gap, which the barrier for electrons subtracts, is unchecked, as are the density, the permittivity and the bonds.", "properties": {}}, "caveats": ["The potential feels no long-range field, and it sets where the ions near the interface end up, and so the interface's dipole. Melting eight pairs again in r²SCAN moved their mean barriers by up to 0.7 eV, and the standard errors leave that out.", "A stack has a gap if r²SCAN gives it over 0.3 eV at its one k-point. The others are averaged in, and the mean is unsound if they are the majority.", "By our own rule, a cell is partly crystallised if its cations' strongest Bragg peak is over half a perfect crystal's. Glassy ones have 0.15 to 0.4 of it, and some lie between.", "The hybrid's gaps of these glasses can miss those of real films by about 2 eV either way. Silica's is 9.9 eV against a measured 8.9 (Afanas'ev and Stesmans, 2000)."], "against_photoemission": "This very pair wasn't compared. In the check's Y₂O₃ on Si, the insulator's conduction edge over the channel's valence edge is 0.13 eV below the median of 2 series of measurements (whose values span 0.4 eV), and the barrier for holes is 0.14 eV below the median of 2 series of measurements (whose values span 0.8 eV). This design may miss by another amount.", "this_stack": {"electron_barrier_ev": 1.212, "hole_barrier_ev": 3.154, "r2scan_gap_at_one_k_point_ev": 1.226}, "mean_of_all_stacks": {"electron_barrier_ev": 1.019, "hole_barrier_ev": 3.346, "percent_with_a_gap": 100.0}, "partly_crystallised": false, "strongest_bragg_peak_of_the_cations": 0.281, "mean_atom_of_the_channel_faces": {"bonds_to_insulator_anions": 2.062, "bonds_to_insulator_cations": 0.125, "bonds_along_the_face": 0.0, "share_with_under_four_bonds": 0.062}, "largest_force_left_ev_angstrom": 0.027, "quench_ps": 14.1, "structure_from_learned_potential": {"lattice_angstrom": [[10.88, 0.0, 0.0], [0.0, 10.88, 0.0], [0.0, 0.0, 31.775]], "sites_fractional": [["Si", 0.9878, 0.9772, 0.4301], ["Si", 0.2781, 0.2501, 0.4243], ["Si", 0.9873, 0.469, 0.427], ["Si", 0.2668, 0.7725, 0.4324], ["Si", 0.4828, 0.9767, 0.4284], ["Si", 0.774, 0.2691, 0.4274], ["Si", 0.4869, 0.4652, 0.4323], ["Si", 0.7913, 0.755, 0.4327], ["Si", 0.1324, 0.3664, 0.3858], ["Si", 0.3847, 0.1154, 0.3814], ["Si", 0.1292, 0.8738, 0.3859], ["Si", 0.3741, 0.6187, 0.3927], ["Si", 0.6305, 0.3753, 0.3848], ["Si", 0.8813, 0.1228, 0.3875], ["Si", 0.6331, 0.8628, 0.3911], ["Si", 0.885, 0.618, 0.3851], ["Si", 0.0023, 0.2469, 0.3429], ["Si", 0.2486, 0.9986, 0.3414], ["Si", 0.0037, 0.7492, 0.3426], ["Si", 0.2512, 0.5013, 0.3445], ["Si", 0.5051, 0.2507, 0.3415], ["Si", 0.7492, 0.9975, 0.3453], ["Si", 0.5006, 0.7451, 0.3464], ["Si", 0.7508, 0.5038, 0.3422], ["Si", 0.125, 0.125, 0.2996], ["Si", 0.375, 0.375, 0.2996], ["Si", 0.125, 0.625, 0.2996], ["Si", 0.375, 0.875, 0.2996], ["Si", 0.625, 0.125, 0.2996], ["Si", 0.875, 0.375, 0.2996], ["Si", 0.625, 0.625, 0.2996], ["Si", 0.875, 0.875, 0.2996], ["Si", 0.0, 0.0, 0.2568], ["Si", 0.25, 0.25, 0.2568], ["Si", 0.0, 0.5, 0.2568], ["Si", 0.25, 0.75, 0.2568], ["Si", 0.5, 0.0, 0.2568], ["Si", 0.75, 0.25, 0.2568], ["Si", 0.5, 0.5, 0.2568], ["Si", 0.75, 0.75, 0.2568], ["Si", 0.125, 0.375, 0.214], ["Si", 0.375, 0.125, 0.214], ["Si", 0.125, 0.875, 0.214], ["Si", 0.375, 0.625, 0.214], ["Si", 0.625, 0.375, 0.214], ["Si", 0.875, 0.125, 0.214], ["Si", 0.625, 0.875, 0.214], ["Si", 0.875, 0.625, 0.214], ["Si", 0.0, 0.25, 0.1712], ["Si", 0.25, 0.0, 0.1712], ["Si", 0.0, 0.75, 0.1712], ["Si", 0.25, 0.5, 0.1712], ["Si", 0.5, 0.25, 0.1712], ["Si", 0.75, 0.0, 0.1712], ["Si", 0.5, 0.75, 0.1712], ["Si", 0.75, 0.5, 0.1712], ["Si", 0.125, 0.125, 0.1284], ["Si", 0.375, 0.375, 0.1284], ["Si", 0.125, 0.625, 0.1284], ["Si", 0.375, 0.875, 0.1284], ["Si", 0.625, 0.125, 0.1284], ["Si", 0.875, 0.375, 0.1284], ["Si", 0.625, 0.625, 0.1284], ["Si", 0.875, 0.875, 0.1284], ["Si", 0.9986, 0.0036, 0.0841], ["Si", 0.2453, 0.2479, 0.083], ["Si", 0.0007, 0.4954, 0.0851], ["Si", 0.2423, 0.7615, 0.0855], ["Si", 0.4986, 0.0025, 0.0846], ["Si", 0.7428, 0.2566, 0.0865], ["Si", 0.4966, 0.5069, 0.0862], ["Si", 0.7462, 0.7513, 0.0847], ["Si", 0.1146, 0.3656, 0.0384], ["Si", 0.3779, 0.1294, 0.0392], ["Si", 0.1287, 0.891, 0.0374], ["Si", 0.3577, 0.6256, 0.046], ["Si", 0.6297, 0.391, 0.0428], ["Si", 0.8606, 0.1262, 0.0451], ["Si", 0.6196, 0.8754, 0.0413], ["Si", 0.8701, 0.619, 0.0442], ["Si", 0.9637, 0.2522, 0.9979], ["Si", 0.299, 0.9875, 0.9878], ["Si", 0.0134, 0.7296, 0.0069], ["Si", 0.2337, 0.5064, 1.0], ["Si", 0.4712, 0.3003, 0.0057], ["Si", 0.7358, 0.0123, 0.9987], ["Si", 0.4742, 0.7552, 0.0044], ["Si", 0.7786, 0.4815, 0.9941], ["O", 0.0502, 0.5133, 0.5732], ["O", 0.5574, 0.9017, 0.6956], ["Y", 0.4385, 0.4835, 0.9316], ["Y", 0.4105, 0.7284, 0.7031], ["O", 0.4612, 0.7231, 0.7761], ["O", 0.0843, 0.7736, 0.6324], ["O", 0.2344, 0.1701, 0.4634], ["O", 0.8182, 0.0492, 0.5475], ["Y", 0.5233, 0.2389, 0.4928], ["O", 0.5186, 0.6757, 0.9632], ["O", 0.9759, 0.5771, 0.896], ["Y", 0.0118, 0.9575, 0.9366], ["O", 0.2955, 0.3769, 0.7665], ["O", 0.0286, 0.8433, 0.8013], ["O", 0.5077, 0.0368, 0.4745], ["O", 0.7747, 0.8354, 0.6061], ["O", 0.726, 0.6781, 0.7434], ["O", 0.591, 0.9549, 0.5541], ["O", 0.9276, 0.2487, 0.6739], ["Y", 0.2827, 0.1797, 0.7805], ["Ga", 0.898, 0.6522, 0.7328], ["O", 0.8651, 0.0063, 0.8908], ["Y", 0.1269, 0.1815, 0.6543], ["O", 0.6008, 0.9079, 0.798], ["Ga", 0.2291, 0.1242, 0.5184], ["O", 0.9074, 0.2904, 0.5776], ["O", 0.8905, 0.5418, 0.6866], ["Y", 0.8346, 0.2312, 0.9045], ["O", 0.2131, 0.6114, 0.8367], ["O", 0.786, 0.6994, 0.4802], ["O", 0.7395, 0.5471, 0.9512], ["O", 0.3665, 0.4088, 0.9971], ["Y", 0.9353, 0.5928, 0.5205], ["Y", 0.637, 0.1099, 0.8079], ["O", 0.5413, 0.4947, 0.8059], ["O", 0.9239, 0.8104, 0.7145], ["O", 0.9843, 0.7632, 0.9579], ["O", 0.796, 0.0315, 0.6896], ["O", 0.5616, 0.9179, 0.9109], ["O", 0.0672, 0.0103, 0.6908], ["O", 0.9766, 0.7878, 0.5329], ["O", 0.2395, 0.5213, 0.9459], ["O", 0.3993, 0.7953, 0.5902], ["O", 0.7454, 0.4057, 0.8813], ["Y", 0.2308, 0.9049, 0.6151], ["Ga", 0.2738, 0.001, 0.8762], ["O", 0.6111, 0.0897, 0.6242], ["O", 0.3073, 0.883, 0.6782], ["Ga", 0.4342, 0.6285, 0.6084], ["O", 0.9837, 0.5621, 0.7709], ["O", 0.471, 0.2646, 0.6673], ["Ga", 0.6679, 0.0986, 0.5696], ["O", 0.8203, 0.5824, 0.8307], ["Y", 0.5896, 0.8733, 0.6255], ["Y", 0.8744, 0.3899, 0.8081], ["Y", 0.3246, 0.3871, 0.6978], ["O", 0.1743, 0.7681, 0.9085], ["Ga", 0.1052, 0.8653, 0.5074], ["Y", 0.4091, 0.2515, 0.6018], ["O", 0.2312, 0.9555, 0.5363], ["Y", 0.4863, 0.1541, 0.9094], ["O", 0.486, 0.5003, 0.7219], ["Ga", 0.2913, 0.7194, 0.8715], ["O", 0.3846, 0.8662, 0.4452], ["O", 0.3376, 0.9777, 0.7602], ["O", 0.6902, 0.7007, 0.8817], ["O", 0.0479, 0.9979, 0.4766], ["Ga", 0.6032, 0.3914, 0.8483], ["Y", 0.407, 0.0639, 0.6927], ["Y", 0.727, 0.8947, 0.7347], ["Y", 0.4377, 0.8703, 0.5222], ["O", 0.1085, 0.6143, 0.9949], ["O", 0.7037, 0.2189, 0.4678], ["Ga", 0.5633, 0.365, 0.7578], ["O", 0.5803, 0.7299, 0.5255], ["O", 0.4738, 0.3517, 0.8809], ["Y", 0.3313, 0.5625, 0.7849], ["Ga", 0.5898, 0.563, 0.5289], ["O", 0.111, 0.0107, 0.8797], ["Ga", 0.4301, 0.881, 0.7952], ["O", 0.3915, 0.3442, 0.4427], ["O", 0.8168, 0.9278, 0.9665], ["O", 0.0997, 0.0811, 0.7777], ["O", 0.2559, 0.1912, 0.7092], ["O", 0.7511, 0.5095, 0.5433], ["O", 0.0387, 0.5275, 0.4698], ["Ga", 0.0957, 0.6349, 0.9324], ["Y", 0.9436, 0.1228, 0.732], ["O", 0.5551, 0.6739, 0.6489], ["Y", 0.1158, 0.578, 0.6374], ["O", 0.8663, 0.3603, 0.9792], ["O", 0.514, 0.294, 0.957], ["Ga", 0.7518, 0.3714, 0.5769], ["O", 0.2105, 0.3205, 0.6069], ["O", 0.6615, 0.136, 0.8774], ["O", 0.3782, 0.1816, 0.5377], ["O", 0.6836, 0.3091, 0.8041], ["O", 0.3037, 0.0387, 0.9387], ["O", 0.1236, 0.4187, 0.6815], ["Y", 0.9329, 0.9024, 0.6491], ["Ga", 0.9687, 0.3948, 0.7037], ["Y", 0.644, 0.674, 0.8093], ["O", 0.6694, 0.0982, 0.9619], ["O", 0.2085, 0.7545, 0.4794], ["O", 0.8791, 0.3708, 0.4409], ["O", 0.3415, 0.867, 0.8468], ["O", 0.9854, 0.1668, 0.9558], ["O", 0.6926, 0.3568, 0.7193], ["Ga", 0.9578, 0.1266, 0.5639], ["O", 0.3158, 0.5822, 0.6477], ["Ga", 0.8006, 0.57, 0.8943], ["O", 0.93, 0.235, 0.8478], ["Y", 0.672, 0.5281, 0.6828], ["Y", 0.7685, 0.8458, 0.5368], ["Ga", 0.7147, 0.9831, 0.9156], ["Y", 0.0172, 0.6652, 0.8281], ["Y", 0.1446, 0.8805, 0.7409], ["O", 0.8761, 0.8788, 0.4394], ["O", 0.7076, 0.3925, 0.6315], ["O", 0.8103, 0.0441, 0.7798], ["O", 0.544, 0.4728, 0.4803], ["Y", 0.7084, 0.2197, 0.6686], ["O", 0.4823, 0.5104, 0.5712], ["O", 0.3689, 0.1191, 0.8512], ["O", 0.3106, 0.0893, 0.6285], ["Y", 0.9766, 0.0279, 0.8286], ["O", 0.9582, 0.3138, 0.7538], ["O", 0.3793, 0.8623, 0.9875], ["O", 0.2406, 0.6928, 0.7386], ["Ga", 0.5569, 0.7506, 0.9115], ["O", 0.4977, 0.1997, 0.7622], ["O", 0.6258, 0.2598, 0.5563], ["O", 0.09, 0.2073, 0.5368], ["O", 0.4395, 0.6486, 0.8854], ["Ga", 0.0788, 0.3488, 0.5713], ["O", 0.0366, 0.0426, 0.6063]]}, "structure_after_r2scan": {"lattice_angstrom": [[10.88, 0.0, 0.0], [0.0, 10.88, 0.0], [0.0, 0.0, 31.775]], "sites_fractional": [["Si", 0.9867, 0.9785, 0.4291], ["Si", 0.2779, 0.2509, 0.4235], ["Si", 0.9845, 0.4693, 0.427], ["Si", 0.2648, 0.7742, 0.4317], ["Si", 0.4815, 0.9773, 0.4277], ["Si", 0.7705, 0.2708, 0.4272], ["Si", 0.4851, 0.4678, 0.4314], ["Si", 0.7897, 0.7568, 0.4318], ["Si", 0.1305, 0.3669, 0.3862], ["Si", 0.3841, 0.1162, 0.3809], ["Si", 0.1282, 0.8752, 0.3853], ["Si", 0.3717, 0.62, 0.3924], ["Si", 0.6287, 0.3774, 0.3844], ["Si", 0.8793, 0.1247, 0.3877], ["Si", 0.6319, 0.864, 0.3909], ["Si", 0.884, 0.6187, 0.385], ["Si", 0.0014, 0.2469, 0.3428], ["Si", 0.2486, 0.9988, 0.341], ["Si", 0.0031, 0.7491, 0.3423], ["Si", 0.2502, 0.5004, 0.3443], ["Si", 0.5051, 0.2513, 0.3412], ["Si", 0.7495, 0.9977, 0.3451], ["Si", 0.4997, 0.7458, 0.346], ["Si", 0.7508, 0.5039, 0.3419], ["Si", 0.125, 0.125, 0.2996], ["Si", 0.375, 0.375, 0.2996], ["Si", 0.125, 0.625, 0.2996], ["Si", 0.375, 0.875, 0.2996], ["Si", 0.625, 0.125, 0.2996], ["Si", 0.875, 0.375, 0.2996], ["Si", 0.625, 0.625, 0.2996], ["Si", 0.875, 0.875, 0.2996], ["Si", 0.0, 0.0, 0.2568], ["Si", 0.25, 0.25, 0.2568], ["Si", 0.0, 0.5, 0.2568], ["Si", 0.25, 0.75, 0.2568], ["Si", 0.5, 0.0, 0.2568], ["Si", 0.75, 0.25, 0.2568], ["Si", 0.5, 0.5, 0.2568], ["Si", 0.75, 0.75, 0.2568], ["Si", 0.125, 0.375, 0.214], ["Si", 0.375, 0.125, 0.214], ["Si", 0.125, 0.875, 0.214], ["Si", 0.375, 0.625, 0.214], ["Si", 0.625, 0.375, 0.214], ["Si", 0.875, 0.125, 0.214], ["Si", 0.625, 0.875, 0.214], ["Si", 0.875, 0.625, 0.214], ["Si", 0.0, 0.25, 0.1712], ["Si", 0.25, 0.0, 0.1712], ["Si", 0.0, 0.75, 0.1712], ["Si", 0.25, 0.5, 0.1712], ["Si", 0.5, 0.25, 0.1712], ["Si", 0.75, 0.0, 0.1712], ["Si", 0.5, 0.75, 0.1712], ["Si", 0.75, 0.5, 0.1712], ["Si", 0.125, 0.125, 0.1284], ["Si", 0.375, 0.375, 0.1284], ["Si", 0.125, 0.625, 0.1284], ["Si", 0.375, 0.875, 0.1284], ["Si", 0.625, 0.125, 0.1284], ["Si", 0.875, 0.375, 0.1284], ["Si", 0.625, 0.625, 0.1284], ["Si", 0.875, 0.875, 0.1284], ["Si", 0.9988, 0.0034, 0.084], ["Si", 0.2451, 0.2481, 0.083], ["Si", 0.0001, 0.496, 0.0848], ["Si", 0.2436, 0.7608, 0.0855], ["Si", 0.4991, 0.002, 0.0846], ["Si", 0.7437, 0.2562, 0.0864], ["Si", 0.4975, 0.5064, 0.086], ["Si", 0.7467, 0.751, 0.0847], ["Si", 0.1155, 0.3668, 0.0382], ["Si", 0.3783, 0.1292, 0.0392], ["Si", 0.1298, 0.8909, 0.0372], ["Si", 0.3591, 0.6253, 0.0458], ["Si", 0.6308, 0.3907, 0.0425], ["Si", 0.8613, 0.126, 0.0448], ["Si", 0.6202, 0.8748, 0.0412], ["Si", 0.8705, 0.6204, 0.0434], ["Si", 0.9641, 0.2533, 0.9981], ["Si", 0.2997, 0.986, 0.9886], ["Si", 0.016, 0.73, 0.0062], ["Si", 0.2361, 0.5063, 0.9995], ["Si", 0.4724, 0.2995, 0.0058], ["Si", 0.736, 0.0115, 0.9986], ["Si", 0.4746, 0.7556, 0.0043], ["Si", 0.7785, 0.4821, 0.9939], ["O", 0.0496, 0.5163, 0.5729], ["O", 0.554, 0.9067, 0.6951], ["Y", 0.4426, 0.4829, 0.9319], ["Y", 0.4084, 0.7325, 0.7032], ["O", 0.4623, 0.7264, 0.776], ["O", 0.0806, 0.7763, 0.6321], ["O", 0.2384, 0.173, 0.4638], ["O", 0.8166, 0.0516, 0.5475], ["Y", 0.519, 0.2397, 0.4918], ["O", 0.52, 0.6759, 0.963], ["O", 0.9787, 0.5812, 0.8948], ["Y", 0.0108, 0.9608, 0.9372], ["O", 0.2932, 0.3792, 0.7673], ["O", 0.0234, 0.8445, 0.8003], ["O", 0.5065, 0.037, 0.4741], ["O", 0.7705, 0.8391, 0.6058], ["O", 0.7228, 0.6812, 0.7434], ["O", 0.5885, 0.9598, 0.554], ["O", 0.9251, 0.2514, 0.6736], ["Y", 0.2809, 0.1824, 0.7818], ["Ga", 0.8939, 0.6556, 0.732], ["O", 0.8652, 0.0097, 0.8905], ["Y", 0.124, 0.1846, 0.6542], ["O", 0.5995, 0.912, 0.7975], ["Ga", 0.2269, 0.125, 0.5183], ["O", 0.9045, 0.2945, 0.5771], ["O", 0.8858, 0.5442, 0.686], ["Y", 0.8368, 0.2331, 0.9045], ["O", 0.2144, 0.6138, 0.8362], ["O", 0.7838, 0.7017, 0.4796], ["O", 0.7389, 0.5449, 0.9503], ["O", 0.3685, 0.4087, 0.9965], ["Y", 0.9325, 0.5954, 0.5198], ["Y", 0.6353, 0.112, 0.8084], ["O", 0.5436, 0.4975, 0.8057], ["O", 0.9176, 0.8136, 0.7131], ["O", 0.9871, 0.7651, 0.9572], ["O", 0.7929, 0.0351, 0.6893], ["O", 0.563, 0.9179, 0.9093], ["O", 0.0646, 0.0131, 0.6901], ["O", 0.973, 0.7909, 0.5323], ["O", 0.2433, 0.5205, 0.9454], ["O", 0.3962, 0.8012, 0.5906], ["O", 0.7492, 0.4075, 0.88], ["Y", 0.227, 0.9078, 0.6154], ["Ga", 0.2728, 0.9994, 0.8775], ["O", 0.6092, 0.0964, 0.6233], ["O", 0.3015, 0.8856, 0.6792], ["Ga", 0.4311, 0.634, 0.6083], ["O", 0.9825, 0.5647, 0.769], ["O", 0.4667, 0.2662, 0.6679], ["Ga", 0.6661, 0.1032, 0.5687], ["O", 0.8217, 0.5852, 0.8296], ["Y", 0.5859, 0.879, 0.6248], ["Y", 0.8745, 0.3919, 0.8082], ["Y", 0.3208, 0.3885, 0.6984], ["O", 0.1833, 0.7681, 0.9098], ["Ga", 0.1023, 0.8674, 0.5066], ["Y", 0.4082, 0.2495, 0.6021], ["O", 0.2277, 0.9567, 0.5362], ["Y", 0.4861, 0.1542, 0.9097], ["O", 0.4813, 0.5023, 0.7222], ["Ga", 0.2954, 0.7182, 0.8717], ["O", 0.3826, 0.8677, 0.4447], ["O", 0.3372, 0.9807, 0.7607], ["O", 0.6936, 0.7026, 0.8817], ["O", 0.0468, 0.0006, 0.4757], ["Ga", 0.6052, 0.3929, 0.848], ["Y", 0.4031, 0.0672, 0.6935], ["Y", 0.7239, 0.8984, 0.7345], ["Y", 0.4347, 0.8768, 0.5218], ["O", 0.1103, 0.6138, 0.9938], ["O", 0.6993, 0.2195, 0.4674], ["Ga", 0.5623, 0.368, 0.7577], ["O", 0.5776, 0.7363, 0.5252], ["O", 0.4762, 0.3523, 0.8803], ["Y", 0.334, 0.5648, 0.785], ["Ga", 0.5862, 0.5687, 0.5279], ["O", 0.1095, 0.0087, 0.8794], ["Ga", 0.4295, 0.8832, 0.7956], ["O", 0.3906, 0.3464, 0.4416], ["O", 0.8166, 0.9272, 0.9659], ["O", 0.0983, 0.0815, 0.7773], ["O", 0.2512, 0.1942, 0.7099], ["O", 0.7474, 0.5146, 0.5432], ["O", 0.0357, 0.5274, 0.47], ["Ga", 0.0989, 0.6367, 0.932], ["Y", 0.9414, 0.1247, 0.7319], ["O", 0.5523, 0.6784, 0.6488], ["Y", 0.1128, 0.5812, 0.6369], ["O", 0.867, 0.3612, 0.9791], ["O", 0.515, 0.2934, 0.9567], ["Ga", 0.7478, 0.3756, 0.5762], ["O", 0.2089, 0.3202, 0.6063], ["O", 0.6618, 0.1385, 0.8772], ["O", 0.3773, 0.1782, 0.5383], ["O", 0.6839, 0.3105, 0.8036], ["O", 0.3019, 0.039, 0.9393], ["O", 0.1205, 0.4218, 0.6809], ["Y", 0.9294, 0.9057, 0.6485], ["Ga", 0.9656, 0.3984, 0.7034], ["Y", 0.6442, 0.6771, 0.8099], ["O", 0.6689, 0.0977, 0.9618], ["O", 0.2047, 0.7565, 0.4785], ["O", 0.8744, 0.3733, 0.4411], ["O", 0.3413, 0.8672, 0.8469], ["O", 0.9866, 0.1696, 0.9555], ["O", 0.69, 0.3612, 0.7188], ["Ga", 0.9553, 0.1308, 0.5633], ["O", 0.3119, 0.5878, 0.6474], ["Ga", 0.8035, 0.5721, 0.8941], ["O", 0.9316, 0.2364, 0.8473], ["Y", 0.6686, 0.5317, 0.6822], ["Y", 0.765, 0.849, 0.5362], ["Ga", 0.7151, 0.9847, 0.9156], ["Y", 0.0191, 0.666, 0.8264], ["Y", 0.1451, 0.8854, 0.7405], ["O", 0.8755, 0.8799, 0.4389], ["O", 0.7029, 0.3956, 0.6309], ["O", 0.8085, 0.0469, 0.7796], ["O", 0.5402, 0.4773, 0.4797], ["Y", 0.7065, 0.2236, 0.6684], ["O", 0.4784, 0.5184, 0.5703], ["O", 0.3665, 0.1187, 0.852], ["O", 0.3087, 0.0904, 0.6293], ["Y", 0.9754, 0.0287, 0.8286], ["O", 0.9543, 0.3158, 0.7533], ["O", 0.3822, 0.8621, 0.9856], ["O", 0.2406, 0.6965, 0.7397], ["Ga", 0.5595, 0.7508, 0.9117], ["O", 0.4955, 0.2038, 0.7623], ["O", 0.6229, 0.2637, 0.5552], ["O", 0.0884, 0.2099, 0.5366], ["O", 0.4451, 0.6477, 0.884], ["Ga", 0.0777, 0.3522, 0.5706], ["O", 0.0337, 0.0469, 0.6061]]}, "definitions": "The barrier for holes is the channel's valence edge less the insulator's, and that for electrons is the insulator's conduction edge less the channel's. By our own rule, the glass's valence edge passes over one filled level for every 20 anions, which in oxides usually puts it 0.2 to 0.7 eV under the highest, and with nitrogen can put it further. Its conduction edge passes over up to as many empty levels that are spread over fewer than ten atoms.", "run_times": ["r²SCAN and HSE06 on the channel's crystal in our DFT code (8 atoms): 26 s on 16 vCPUs (Intel Xeon).", "melt, quench and vibrations of the glass with PET-MAD, 6 runs (105 atoms): 2,072 to 2,583 s each on 4 vCPUs (AMD EPYC).", "r²SCAN relaxation of the glass in our DFT code, 6 runs (105 atoms): 153 to 570 s each on 16 vCPUs (AMD EPYC, Intel Xeon).", "levels of the glass in our DFT code, once with HSE06 and twice with dielectric-dependent PBE0, 6 runs (105 atoms): 259 to 563 s each on 16 vCPUs (AMD EPYC, Intel Xeon).", "melt and quench of the insulator on the channel with PET-MAD, 10 runs (224 atoms): 663 to 2,727 s each on 16 vCPUs (AMD EPYC, Intel Xeon).", "r²SCAN relaxation of the stack in our DFT code, 10 runs (224 atoms): 128 to 267 s each on 16 vCPUs (AMD EPYC, Intel Xeon)."]}